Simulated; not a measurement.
{"formula": "CeHg", "space_group": "Pm-3m", "property": "phonon-limited electrical resistivity", "method": {"name": "An attempt at harmonic phonons and their coupling to the electrons by linear response in r²SCAN, without spin–orbit coupling", "program": "dft", "known_error": "In our tests, several metals that have been made had an imaginary phonon in PBEsol, and of the 48 that didn't, three had one in r²SCAN."}, "notes": ["The run wasn't on the structure given, but on the one to which it relaxes again in r²SCAN without moments.", "The remaining notes are on the crystal's structure and ground state.", "A real form can lie above another if it is made at high pressure or temperature. DFT can also misrank two forms, as r²SCAN puts rutile above anatase, and hcp Co above bcc.", "r²SCAN leaves the 4f electron of trivalent Ce at the Fermi level, which can make an insulator a metal. A partly filled 4f shell has several states in r²SCAN, and a calculation can end in one that is up to 0.1 eV per atom above the lowest.", "r²SCAN can give a metal moments that are too large, or that the real one lacks, and can choose the wrong order."], "caution": "The crystal's structure or ground state is in some doubt; see the notes after the results.", "values": {"resistivity_300K_microohm_cm": null}, "structure": {"cell": {"a": 3.855}, "sites": [["Ce", "1a", 0, 0, 0], ["Hg", "1b", 0.5, 0.5, 0.5]], "relaxed_in": "r²SCAN", "starting_structure": "a measured one from the Crystallography Open Database"}, "ground_state": {"method": "r²SCAN", "program": "dft", "energy_above_hull_meV_per_atom": 69, "magnetic_order": "antiferromagnetic", "kind_of_order_is_decided_in_this_method": false}, "notes_on_the_results": {"notes": ["No value is given. The ground state has moments, which a run in PBEsol didn't keep, and this calculation is of the crystal without them. r²SCAN treats the f electrons of Ce as ordinary band electrons, which is wrong where they are nearly localised.", "In r²SCAN it has an imaginary harmonic phonon, of 3.6i meV at q = (0.33, 0.33, 0) in the reciprocal axes of the cell that is given. The crystal may distort, or be held by its atoms' own motion, or the functional may be wrong. A mode this small can also come from too few k-points. In that phonon, Hg has 57% of the atoms' mean square displacement and Ce 43%. Of the mean square motion between Hg and its nearest neighbours (Ce), nearly all is across the bonds. The run stops at the first phonon past about 2.5i meV, so any that it hadn't reached may be more strongly imaginary.", "The remaining notes are on the crystal's structure and ground state.", "The crystal lies 69 meV per atom above another structure of this formula, one from the Materials Project in space group Pm-3m, which starts out like this one and relaxes to a lower minimum.", "The magnetic order is undecided, since the states that were compared may fill their orbitals differently.", "An earlier run with moments ended about 68 meV per atom below the ground state that is given, in a state of the electrons that the final runs didn't find again. So the crystal's energy is probably too high by about that, and the differences between its magnetic orders are in doubt.", "In its magnetic order, a distortion strains the crystal by up to 1.0%, which is averaged out in the structure that is given."]}, "run_times": {"this_property": ["r²SCAN single point (2 atoms, 256 k-points): 7 s on 4 vCPUs (Intel Xeon).", "r²SCAN relaxation, 2 runs (2 atoms): 14 s (1,458 k-points, 5 steps) and 15 s (4,000 k-points, 2 steps) on 4 vCPUs (Intel Xeon).", "r²SCAN DFPT electron–phonon coupling with its ground state, Boltzmann resistivity and Eliashberg equations, stopped early after an imaginary phonon (2 atoms, 1,458 k-points, 54-point q-mesh): 8.1 min on 16 vCPUs (AMD EPYC).", "Together these used 2.2 vCPU-hours."]}}